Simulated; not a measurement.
{"formula": "IrB", "space_group": "Cmcm", "property": "phonon-limited electrical resistivity", "method": {"name": "Harmonic phonons and their coupling to the electrons by linear response in r²SCAN, without spin–orbit coupling, and then the Boltzmann equation, whose result our own script scales to the converged plasma energy", "program": "dft", "known_error": "In our tests it gave 0.35 to 1.6 times the measured resistivities of 37 compounds, and typically 0.85 times."}, "notes": ["The mesh of phonons stands for a supercell 12 Å wide. The electrons' smearing of 0.4 eV, with which the phonons were calculated, can hide a weak charge-density wave. For the sums over the Fermi surface, the phonons and their coupling were interpolated onto a much denser mesh.", "The resistivity that is given without an axis is the inverse of the conductivity's mean over directions, the mean free path is a mean too, and the plasma energy a root mean square.", "Spin–orbit coupling is left out, which may matter with Ir.", "In our tests on 20 superconductors, λ in r²SCAN was typically 1.5 times the value inferred from experiment."], "caution": "Some of these results are doubtful; see the notes after them.", "values": {"resistivity_300K_microohm_cm": 11, "resistivity_by_axis_300K_microohm_cm": {"a": 8.6, "b": 16, "c": 10}, "resistivity_rise_300K_percent_per_K": 0.4, "resistivity_77K_microohm_cm": 1.8, "resistivity_of_8nm_wire_along_best_of_three_axes_300K_microohm_cm": 23, "current_weighted_mean_free_path_300K_nm": 33, "drude_lifetime_300K_fs": 34, "electronic_thermal_conductivity_by_wiedemann_franz_300K_W_per_m_K": 68, "plasma_energy_eV": 3.7, "plasma_energy_by_axis_eV": {"a": 4.3, "b": 2.9, "c": 3.7}, "root_mean_square_fermi_speed_1e6_m_per_s": 0.75, "states_of_both_spins_at_fermi_level_per_eV_per_atom": 0.11, "electron_phonon_coupling_lambda": 0.14, "transport_electron_phonon_coupling": 0.15, "phonon_energy_below_which_half_of_the_transport_coupling_lies_meV": 13, "phonon_energy_below_which_half_of_the_resistivity_at_77K_lies_meV": 10}, "structure": {"cell": {"a": 3.984, "b": 5.853, "c": 3.944}, "sites": [["Ir", "4c", 0, 0.2466, 0.25], ["B", "4c", 0, 0.6057, 0.25]], "relaxed_in": "r²SCAN", "starting_structure": "a calculated one from the Open Quantum Materials Database"}, "ground_state": {"method": "r²SCAN", "program": "dft", "energy_above_hull_meV_per_atom": 0, "magnetic_order": "none"}, "notes_on_the_results": {"notes": ["In μΩ cm, the resistivity is 1207 times the transport coupling, λ_tr, over the square of the plasma energy in eV, times 0.89 for how fully 300 K excites the phonons, and times 0.92 for the rest: the current favours the states that scatter least, and the bands change within kT of the Fermi level. The rise with temperature and the value at 77 K are by Ziman's formula, which at 77 K lay 10 to 80% above the full Boltzmann equation in our tests.", "The wire is a square one along a, the best of three directions at right angles, whose walls scatter every electron diffusely. Wires in other directions may differ: in our two tests on cubic metals, they gave up to 7% more in NiAl, and about twice as much in ReO₃.", "The mean free path isn't scaled to the converged plasma energy, and its convergence with the mesh for the Fermi surface wasn't checked. With an eighth of the points on the mesh for the Fermi surface, the resistivity comes out within 1%, and the wire's differs by 1%. The full mesh's density of states is within 3% of the converged one. The phonons' own mesh wasn't refined. At q = (0, 0, 0.5), q = (0, 1, 0.5) and q = (0.5, 0.5, 0.5) in the reciprocal axes of the cell that is given, where a distortion would double the primitive cell, the phonons are merely interpolated, so an instability there could be missed.", "The remaining notes are on the crystal's structure and ground state.", "Learned potentials relaxed some other structures of this formula and put them higher, and DFT didn't calculate them, so one may still be lower."]}, "run_times": {"this_property": ["r²SCAN single point (4 atoms, 192 k-points): 4 s on 4 vCPUs (AMD EPYC).", "r²SCAN relaxation (4 atoms, 896 k-points, 4 steps): 10 s on 4 vCPUs (AMD EPYC).", "r²SCAN relaxation (4 atoms, 4,608 k-points, 4 steps): 10 s on 16 vCPUs (AMD EPYC).", "r²SCAN DFPT electron–phonon coupling with its ground state, Boltzmann resistivity and Eliashberg equations (4 atoms, 972 k-points, 36-point q-mesh, 18,432-point fine k- and q-mesh): 5.4 min on 60 vCPUs (Intel Xeon).", "Together these used 5.5 vCPU-hours."]}}